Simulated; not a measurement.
{"material": "amorphous SiO₂/largely crystalline HfO₂ with an oxide layer of 75% Mg and 25% Zr", "family": "dipole layers between amorphous silica and largely crystalline hafnia", "design": {"dopant": "Zr", "codopant": "Mg", "share": 75}, "added_cations_1e14_per_cm2": {"Mg": 5.44, "Zr": 1.81}, "method": "Learned potentials made this structure. NEP89 quenched the two films, and PET-MAD relaxed them, and then, with every mass set to 25 u, melted the middle of the stack at 5000 K, held it at 3200 K for 4.5 ps, cooled it to 1400 K in 9 ps and then to 100 K, and relaxed it. r²SCAN at 500 eV (PAW, Γ point, dipole correction) then relaxed it for up to 12 steps, towards 0.12 eV/Å. Atoms tagged 0 stayed where the potentials put them, and those tagged 2 moved as one body. The undoped stacks' and crystalline oxides' values were calculated beforehand in the DFT code, with the same PAW files. A threshold shift is the vacuum step of a blank, which is the same stack with a layer of HfO₂, less this stack's.", "check_against_measurements": "This method missed its check: for six elements, differences between mean shifts were 0.32 V off, where 0.25 was allowed and predicting no change gives 0.44. That supports a large change's direction, and not its size. The other quantities are unchecked. No measured shift was compared for Zr.", "limits": "There is no silicon channel, gate metal or fixed charge, and the layer was put at the interface by hand. The potentials have no explicit long-range electrostatics. PET-MAD's energies favour large dipoles more than r²SCAN's do, so it probably exaggerates differences between layers. The slab's free faces can set its gap. The melt's height is fixed by an assumed volume for each oxide, which the added thickness mostly repeats.", "note": "This is one small glass. Its step scatters from glass to glass by 0.6 to 1.2 V, depending on the layer, so only the mean of many is a prediction. A state's shares are as the DFT code divides it among the atoms, and another division would give other shares.", "zero_of_the_shifts": "The blank only adds HfO₂ to HfO₂, which should shift nothing, yet its vacuum step lies 0.26 ± 0.05 V from that of the stack with no layer, for an unknown cause. So the zero of these shifts is unsure by about that much, and those from the blank were mostly more negative than the measured ones. This layer's mean shift is negative from the blank and positive from the stack with no layer, so the calculation doesn't show which way it moves a threshold.", "threshold_shift_of_all_cells_V": {"mean": -0.155, "standard_error": 0.074, "cells": 128, "mean_from_the_stack_with_no_layer": 0.11}, "r2SCAN": {"vacuum_step_hafnia_less_silica_eV": -2.399, "slab_gap_eV": 2.885, "highest_filled_state_shares": {"O": 0.95, "Si": 0.04, "Hf": 0.0, "Mg": 0.01, "Zr": 0.0}, "lowest_empty_state_shares": {"O": 0.39, "Si": 0.0, "Hf": 0.59, "Mg": 0.01, "Zr": 0.0}, "threshold_shift_V": 0.622, "largest_force_left_eV_per_angstrom": 0.081, "dopants": {"Mg": {"effective_coordination_number": 4.34, "oxygen_bond_angstrom": 2.037, "share_of_its_oxygens_on_Si": 0.74, "share_of_its_oxygens_on_Hf": 0.26}, "Zr": {"effective_coordination_number": 4.21, "oxygen_bond_angstrom": 2.038, "share_of_its_oxygens_on_Si": 0.4, "share_of_its_oxygens_on_Hf": 0.5}}, "Si_O_Si_bridges": 39, "oxygens_on_one_Si": 18, "O_O_bonds": 0}, "structure_from_the_learned_potentials": {"cell_angstrom": [10.5, 10.5, 29.0], "elements": "O O Si O Si Si Si O O O O Si O O O O O O O Si O Si O Si O Si Si O O Si O Si O O O O O Si O O Si O Si Si O O Si O O O O Si Si O O O Si O Si O O O O O O O O Si O Si Si O O O O O Hf O O Hf Hf Hf O O Hf O O O O O Hf O O Hf Hf Hf Hf O O O O O Hf O Hf O O O Hf O O O O O O O Hf Hf Hf Hf Hf O Hf Hf O O O O O O Hf O O Hf O O O Hf O O Hf O O O O Mg O Zr Zr Mg O Mg Mg O O O O Mg O O O Mg", "tags": "101011100100100101101010100100100100001110111010000001001110011101100010112121111111211222211212121111211221211222221111112121111111211112211111111111111111111111", "positions_angstrom": [[3.42, 1.341, 10.095], [4.858, 1.587, 7.73], [4.765, 6.511, 9.639], [4.294, 5.002, 6.808], [0.183, 3.736, 11.941], [2.927, 0.048, 10.968], [2.614, 5.734, 11.614], [9.667, 4.363, 6.212], [8.791, 8.791, 8.356], [3.422, 0.553, 12.534], [9.619, 6.216, 7.876], [8.195, 3.984, 6.833], [3.434, 5.732, 10.169], [8.882, 0.385, 5.261], [7.023, 5.058, 6.477], [7.79, 5.292, 10.646], [2.601, 3.229, 5.996], [1.332, 10.45, 11.245], [3.425, 2.947, 13.556], [2.325, 1.642, 6.097], [1.607, 4.462, 11.684], [7.65, 1.052, 6.107], [1.898, 7.142, 11.682], [9.894, 7.629, 8.612], [4.667, 4.768, 15.124], [5.708, 5.776, 7.065], [1.197, 8.036, 6.336], [5.421, 2.184, 12.006], [0.794, 8.129, 7.934], [0.125, 5.529, 6.782], [5.599, 6.83, 10.97], [8.999, 10.402, 8.361], [2.305, 1.253, 7.7], [6.186, 5.03, 18.051], [0.942, 1.291, 5.355], [7.701, 0.554, 7.659], [5.988, 5.991, 8.652], [3.509, 1.893, 8.607], [9.154, 0.487, 9.788], [7.705, 7.869, 11.794], [4.394, 1.722, 13.148], [0.524, 9.231, 5.484], [7.042, 6.387, 11.614], [3.521, 4.502, 14.01], [9.697, 4.599, 12.932], [8.339, 3.732, 8.43], [6.992, 1.802, 11.999], [3.242, 3.494, 8.617], [4.696, 9.592, 7.173], [5.389, 7.23, 6.403], [7.774, 2.646, 6.054], [4.857, 0.524, 6.472], [4.173, 8.086, 7.081], [6.894, 5.705, 13.104], [3.883, 7.493, 8.574], [3.593, 0.827, 5.488], [8.368, 3.861, 10.055], [3.763, 5.473, 12.75], [9.121, 6.697, 16.296], [1.544, 5.079, 7.442], [6.196, 0.616, 5.574], [7.074, 0.167, 12.106], [3.411, 9.19, 10.37], [10.443, 7.65, 10.117], [0.556, 6.672, 5.716], [9.397, 9.706, 12.445], [9.92, 3.711, 10.491], [10.387, 0.167, 5.841], [2.803, 8.039, 6.22], [2.924, 4.26, 7.212], [7.866, 9.288, 12.621], [10.269, 0.291, 7.451], [2.708, 2.875, 20.987], [8.786, 1.216, 20.813], [6.261, 4.534, 21.915], [2.976, 8.496, 15.439], [1.986, 6.28, 22.892], [5.225, 6.294, 20.537], [3.44, 0.936, 19.167], [1.994, 6.346, 19.127], [4.534, 5.257, 17.071], [0.215, 1.899, 16.154], [9.875, 0.059, 16.171], [8.671, 8.217, 21.015], [9.671, 1.032, 22.67], [8.847, 4.178, 20.818], [9.974, 10.04, 18.909], [6.259, 1.034, 21.922], [8.457, 2.781, 23.017], [3.316, 8.032, 22.853], [7.149, 6.286, 21.297], [7.373, 8.879, 14.169], [9.988, 3.584, 15.356], [1.986, 9.778, 22.896], [4.274, 8.025, 21.004], [7.15, 2.783, 21.297], [10.358, 3.08, 19.815], [8.455, 6.276, 23.012], [7.399, 0.692, 16.866], [7.995, 6.05, 15.357], [7.229, 3.321, 16.084], [0.55, 7.723, 19.198], [9.673, 4.532, 22.657], [5.167, 7.127, 16.455], [2.85, 2.771, 18.627], [3.312, 1.03, 22.843], [0.235, 2.774, 21.954], [2.425, 5.948, 17.173], [7.15, 9.784, 21.3], [3.588, 4.679, 19.052], [2.74, 6.292, 21.034], [8.455, 9.778, 23.023], [0.234, 6.279, 21.956], [0.233, 9.778, 21.965], [6.259, 8.034, 21.924], [0.946, 4.527, 23.73], [4.294, 4.542, 21.046], [4.26, 1.019, 21.018], [5.637, 1.611, 16.334], [7.822, 4.098, 17.763], [0.925, 5.009, 16.112], [1.571, 3.199, 17.041], [9.672, 8.032, 22.666], [9.032, 8.076, 19.034], [3.314, 4.534, 22.842], [7.501, 9.632, 19.295], [5.155, 2.78, 20.528], [2.626, 9.702, 20.991], [1.588, 0.928, 15.165], [9.538, 2.551, 17.997], [3.958, 8.71, 17.072], [5.169, 9.772, 20.554], [0.946, 1.032, 23.739], [8.385, 0.81, 18.568], [4.364, 2.925, 17.235], [5.205, 1.298, 14.474], [1.077, 1.596, 19.276], [1.985, 2.779, 22.89], [0.945, 8.026, 23.737], [8.569, 8.066, 16.981], [1.484, 10.086, 19.268], [0.954, 4.562, 19.362], [2.05, 9.653, 17.499], [7.996, 6.396, 19.497], [0.101, 6.974, 15.665], [0.433, 8.498, 11.933], [7.564, 2.597, 10.704], [1.165, 9.289, 15.472], [8.204, 4.211, 14.139], [6.384, 7.022, 14.692], [1.087, 9.307, 13.623], [2.068, 7.898, 9.79], [8.143, 9.717, 15.779], [4.912, 10.378, 16.905], [9.475, 5.46, 17.344], [7.697, 2.506, 13.297], [0.338, 2.204, 12.464], [10.054, 0.752, 11.328], [7.346, 2.574, 19.157], [2.053, 4.849, 14.601], [3.486, 7.852, 19.007], [1.518, 0.743, 13.209]]}, "structure_after_r2SCAN": {"cell_angstrom": [10.5, 10.5, 29.0], "elements": "O O Si O Si Si Si O O O O Si O O O O O O O Si O Si O Si O Si Si O O Si O Si O O O O O Si O O Si O Si Si O O Si O O O O Si Si O O O Si O Si O O O O O O O O Si O Si Si O O O O O Hf O O Hf Hf Hf O O Hf O O O O O Hf O O Hf Hf Hf Hf O O O O O Hf O Hf O O O Hf O O O O O O O Hf Hf Hf Hf Hf O Hf Hf O O O O O O Hf O O Hf O O O Hf O O Hf O O O O Mg O Zr Zr Mg O Mg Mg O O O O Mg O O O Mg", "tags": "101011100100100101101010100100100100001110111010000001001110011101100010112121111111211222211212121111211221211222221111112121111111211112211111111111111111111111", "positions_angstrom": [[3.42, 1.302, 10.088], [4.858, 1.587, 7.73], [4.791, 6.532, 9.642], [4.294, 5.002, 6.808], [0.243, 3.687, 11.922], [2.983, 0.002, 10.978], [2.654, 5.69, 11.61], [9.667, 4.363, 6.212], [8.791, 8.791, 8.356], [3.463, 0.513, 12.548], [9.619, 6.216, 7.876], [8.195, 3.984, 6.833], [3.474, 5.737, 10.171], [8.882, 0.385, 5.261], [7.023, 5.058, 6.477], [7.851, 5.301, 10.658], [2.601, 3.229, 5.996], [1.382, 10.367, 11.282], [3.432, 2.907, 13.6], [2.325, 1.642, 6.097], [1.661, 4.403, 11.622], [7.65, 1.052, 6.107], [1.911, 7.086, 11.709], [9.894, 7.629, 8.612], [4.729, 4.701, 15.128], [5.708, 5.776, 7.065], [1.197, 8.036, 6.336], [5.428, 2.19, 12.036], [0.794, 8.129, 7.934], [0.125, 5.529, 6.782], [5.651, 6.83, 10.971], [8.999, 10.402, 8.361], [2.305, 1.253, 7.7], [6.565, 5.009, 17.936], [0.942, 1.291, 5.355], [7.701, 0.554, 7.659], [5.988, 5.991, 8.652], [3.509, 1.893, 8.607], [9.147, 0.491, 9.791], [7.75, 7.902, 11.804], [4.413, 1.695, 13.172], [0.524, 9.231, 5.484], [7.099, 6.409, 11.608], [3.58, 4.472, 14.012], [9.805, 4.593, 12.914], [8.339, 3.732, 8.43], [7.002, 1.82, 11.964], [3.242, 3.494, 8.617], [4.696, 9.592, 7.173], [5.389, 7.23, 6.403], [7.774, 2.646, 6.054], [4.857, 0.524, 6.472], [4.173, 8.086, 7.081], [7.003, 5.752, 13.123], [3.883, 7.493, 8.574], [3.593, 0.827, 5.488], [8.374, 3.848, 10.045], [3.818, 5.405, 12.725], [9.322, 6.76, 16.315], [1.544, 5.079, 7.442], [6.196, 0.616, 5.574], [7.096, 0.184, 12.1], [3.469, 9.131, 10.42], [10.45, 7.638, 10.123], [0.556, 6.672, 5.716], [9.456, 9.758, 12.438], [9.914, 3.612, 10.51], [10.387, 0.167, 5.841], [2.803, 8.039, 6.22], [2.924, 4.26, 7.212], [7.928, 9.334, 12.608], [10.269, 0.291, 7.451], [3.22, 2.978, 21.039], [9.3, 1.385, 20.839], [6.716, 4.668, 21.947], [3.094, 8.402, 15.461], [2.442, 6.415, 22.924], [5.657, 6.42, 20.574], [3.729, 1.08, 19.221], [2.351, 6.325, 19.206], [4.831, 5.212, 17.067], [0.461, 2.028, 16.073], [9.93, 0.271, 16.446], [9.134, 8.325, 21.038], [10.127, 1.166, 22.702], [9.254, 4.412, 20.908], [10.437, 10.034, 18.952], [6.715, 1.168, 21.954], [8.913, 2.916, 23.048], [3.771, 8.166, 22.885], [7.604, 6.42, 21.329], [7.5, 8.933, 14.183], [10.091, 3.709, 15.413], [2.442, 9.912, 22.927], [4.7, 8.151, 21.017], [7.605, 2.917, 21.329], [10.46, 3.105, 19.802], [8.911, 6.41, 23.044], [7.496, 0.746, 16.929], [8.2, 6.077, 15.387], [7.358, 3.271, 15.943], [0.813, 7.528, 19.138], [10.129, 4.666, 22.689], [5.394, 7.098, 16.416], [3.03, 2.929, 18.726], [3.767, 1.164, 22.875], [0.69, 2.908, 21.985], [2.713, 5.938, 17.216], [7.605, 9.918, 21.332], [3.984, 4.764, 19.094], [3.178, 6.387, 21.074], [8.91, 9.912, 23.055], [0.689, 6.414, 21.988], [0.689, 9.912, 21.997], [6.714, 8.168, 21.956], [1.402, 4.661, 23.762], [4.762, 4.657, 21.079], [4.701, 1.177, 21.034], [5.739, 1.602, 16.331], [8.163, 4.07, 17.532], [1.157, 5.102, 16.186], [1.839, 3.23, 16.985], [10.127, 8.166, 22.697], [9.404, 8.132, 19.043], [3.769, 4.668, 22.874], [7.947, 9.788, 19.336], [5.663, 2.9, 20.502], [3.058, 9.788, 21.02], [1.686, 0.823, 15.143], [9.951, 2.567, 17.866], [4.166, 8.653, 17.061], [5.596, 9.91, 20.582], [1.402, 1.166, 23.771], [8.887, 0.781, 18.345], [4.581, 2.954, 17.306], [5.246, 1.272, 14.484], [1.363, 1.718, 19.421], [2.441, 2.913, 22.922], [1.4, 8.161, 23.769], [8.815, 8.16, 16.978], [1.927, 10.272, 19.326], [1.357, 4.45, 19.385], [2.337, 9.699, 17.542], [8.28, 6.561, 19.5], [0.316, 7.044, 15.715], [0.441, 8.438, 11.97], [7.493, 2.616, 10.641], [1.344, 9.221, 15.57], [8.296, 4.232, 14.088], [6.599, 7.09, 14.691], [1.041, 9.193, 13.736], [2.078, 7.866, 9.811], [8.265, 9.8, 15.778], [5.084, 10.323, 16.859], [9.708, 5.537, 17.372], [7.78, 2.542, 13.211], [0.409, 2.167, 12.486], [10.137, 0.754, 11.271], [8.052, 2.791, 19.215], [2.116, 4.883, 14.58], [3.812, 7.895, 19.029], [1.521, 0.601, 13.203]]}, "run_times": ["melt and quench of 2 cells with the learned potential PET-MAD, 64 runs (162 atoms): 2,016 to 4,498 s each on 4 vCPUs (AMD EPYC, Intel Xeon).", "r²SCAN relaxation, 128 runs (162 atoms): 100 to 1,011 s each on 16 vCPUs (AMD EPYC, Intel Xeon).", "HSE06 single point, 4 runs (162 atoms): 415 to 846 s each on 16 vCPUs (AMD EPYC, Intel Xeon)."]}